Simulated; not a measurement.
{"formula": "LiClO4·3H2O", "space_group": "P6_3mc", "property": "Raman spectrum", "method": {"name": "harmonic modes at Γ, from force constants by displacements in r²SCAN+rVV10, and Born charges and Raman tensors by perturbation theory in r²SCAN, with Placzek's formula for a powder's areas at 532 nm and 300 K, off resonance", "program": "The DFT code, with our own scripts for the modes, their symmetries and their areas", "known_error": "In our tests on 40 insulators, half of 110 measured Raman lines were met within 1.4%, and nine in ten within 7%; the line of largest area was the one that is measured strongest in 8 of 10 crystals (whose spectra we took from memory), and no efficiency was set against a measured one."}, "notes": ["Strongest means of largest area. Widths aren't calculated, and a narrow line may stand taller.", "Only a few kinds of bond are examined in naming a mode's motion, so it may also stretch others.", "Stability away from Γ wasn't calculated.", "The remaining notes are on the crystal's structure and ground state.", "The gap in r²SCAN+rVV10 is typically 20 to 30% too narrow, by our tests."], "caution": "Some of these results are doubtful; see the notes after them.", "structure": {"cell": {"a": 7.566, "c": 5.254}, "sites": [["Li", "2a", 0, 0, 0], ["H", "12d", 0.0653, 0.3345, 0.2561], ["Cl", "2b", "1/3", "2/3", 0.7268], ["O", "2b", "1/3", "2/3", 0.4525], ["O", "6c", 0.1227, 0.8773, 0.2499], ["O", "6c", 0.4375, 0.5625, 0.8218]], "relaxed_in": "r²SCAN+rVV10", "starting_structure": "a measured one from the Crystallography Open Database"}, "values": {"lines_allowed_by_symmetry": 38, "strongest_line_cm-1": 943, "strongest_line_percent_of_area": 29, "strongest_line_efficiency_1e-9_per_cm_per_sr": 84, "total_efficiency_1e-9_per_cm_per_sr": 280, "lines": [{"frequency_cm-1": 75, "symmetry": "A1", "area_percent_of_strongest": 3, "kinetic_energy_and_motion": "O 75%"}, {"frequency_cm-1": 90, "symmetry": "E2", "area_percent_of_strongest": "<1", "kinetic_energy_and_motion": "O 98%; turns ClO₄ groups"}, {"frequency_cm-1": 105, "symmetry": "E2", "area_percent_of_strongest": "<1", "kinetic_energy_and_motion": "O 64%, Cl 34%; shifts ClO₄ groups"}, {"frequency_cm-1": 114, "symmetry": "E1", "area_percent_of_strongest": "<1", "kinetic_energy_and_motion": "O 97%; turns ClO₄ groups"}, {"frequency_cm-1": 150, "symmetry": "E1", "area_percent_of_strongest": "<1", "kinetic_energy_and_motion": "O 77%; shifts H₂O groups"}, {"frequency_cm-1": 168, "symmetry": "E1", "area_percent_of_strongest": 2, "kinetic_energy_and_motion": "O 85%; shifts H₂O groups"}, {"frequency_cm-1": 185, "symmetry": "E2", "area_percent_of_strongest": 4, "kinetic_energy_and_motion": "O 75%, H 16%; shifts H₂O groups"}, {"frequency_cm-1": 193, "symmetry": "E2", "area_percent_of_strongest": 2, "kinetic_energy_and_motion": "O 81%, H 16%; shifts H₂O groups"}, {"frequency_cm-1": 209, "symmetry": "E1", "area_percent_of_strongest": "<1", "kinetic_energy_and_motion": "O 66%, H 26%; shifts H₂O groups"}, {"frequency_cm-1": 243, "symmetry": "E2", "area_percent_of_strongest": 1, "kinetic_energy_and_motion": "O 86%; shifts H₂O groups"}, {"frequency_cm-1": 302, "symmetry": "E2", "area_percent_of_strongest": "<1", "kinetic_energy_and_motion": "Li 80%"}, {"frequency_cm-1": 316, "symmetry": "A1", "area_percent_of_strongest": 1, "kinetic_energy_and_motion": "O 89%; shifts H₂O groups"}, {"frequency_cm-1": 334, "symmetry": "A1", "area_percent_of_strongest": "<1", "kinetic_energy_and_motion": "Li 86%"}, {"frequency_cm-1": 370, "symmetry": "E1", "area_percent_of_strongest": "<1", "kinetic_energy_and_motion": "Li 44%, O 30%, H 27%"}, {"frequency_cm-1": 437, "symmetry": "E1", "area_percent_of_strongest": 15, "kinetic_energy_and_motion": "H 74%, O 25%; turns H₂O groups"}, {"frequency_cm-1": 447, "symmetry": "E2", "area_percent_of_strongest": "<1", "kinetic_energy_and_motion": "H 87%; turns H₂O groups"}, {"frequency_cm-1": 466, "symmetry": "E2", "area_percent_of_strongest": 10, "kinetic_energy_and_motion": "O 94%; bends ClO₄ groups"}, {"frequency_cm-1": 466, "symmetry": "A1", "area_percent_of_strongest": "<1", "kinetic_energy_and_motion": "H 89%; turns H₂O groups"}, {"frequency_cm-1": 469, "symmetry": "E1", "area_percent_of_strongest": 7, "kinetic_energy_and_motion": "O 77%, H 22%; bends ClO₄ groups"}, {"frequency_cm-1": 512, "symmetry": "E2", "area_percent_of_strongest": 3, "kinetic_energy_and_motion": "H 75%, O 23%; turns H₂O groups"}, {"frequency_cm-1": 569, "symmetry": "E1", "area_percent_of_strongest": 2, "kinetic_energy_and_motion": "H 38%, O 29%, Li 24%"}, {"frequency_cm-1": 614, "symmetry": "A1", "area_percent_of_strongest": 6, "kinetic_energy_and_motion": "O 78%, Cl 21%; bends ClO₄ groups"}, {"frequency_cm-1": 626, "symmetry": "E2", "area_percent_of_strongest": 10, "kinetic_energy_and_motion": "O 73%, Cl 16%; bends ClO₄ groups"}, {"frequency_cm-1": 642, "symmetry": "E1", "area_percent_of_strongest": 5, "kinetic_energy_and_motion": "O 64%, H 19%; bends ClO₄ groups"}, {"frequency_cm-1": 676, "symmetry": "E1", "area_percent_of_strongest": "<1", "kinetic_energy_and_motion": "H 92%; turns H₂O groups"}, {"frequency_cm-1": 681, "symmetry": "E2", "area_percent_of_strongest": 3, "kinetic_energy_and_motion": "H 83%; turns H₂O groups"}, {"frequency_cm-1": 943, "symmetry": "A1", "area_percent_of_strongest": 100, "kinetic_energy_and_motion": "O 100%; stretches Cl–O symmetrically"}, {"frequency_cm-1": 1068, "symmetry": "E1", "area_percent_of_strongest": 4, "kinetic_energy_and_motion": "O 55%, Cl 44%; stretches Cl–O antisymmetrically"}, {"frequency_cm-1": 1110, "symmetry": "E2", "area_percent_of_strongest": 12, "kinetic_energy_and_motion": "O 55%, Cl 45%; stretches Cl–O antisymmetrically"}, {"frequency_cm-1": 1115, "symmetry": "A1", "area_percent_of_strongest": 3, "kinetic_energy_and_motion": "O 57%, Cl 42%; stretches Cl–O antisymmetrically"}, {"frequency_cm-1": 1618, "symmetry": "E1", "area_percent_of_strongest": 1, "kinetic_energy_and_motion": "H 93%; bends H₂O groups"}, {"frequency_cm-1": 1623, "symmetry": "E2", "area_percent_of_strongest": 8, "kinetic_energy_and_motion": "H 93%; bends H₂O groups"}, {"frequency_cm-1": 1651, "symmetry": "A1", "area_percent_of_strongest": "<1", "kinetic_energy_and_motion": "H 93%; bends H₂O groups"}, {"frequency_cm-1": 3654, "symmetry": "E2", "area_percent_of_strongest": 25, "kinetic_energy_and_motion": "H 96%; stretches O–H symmetrically"}, {"frequency_cm-1": 3663, "symmetry": "E1", "area_percent_of_strongest": "<1", "kinetic_energy_and_motion": "H 96%; stretches O–H symmetrically"}, {"frequency_cm-1": 3692, "symmetry": "A1", "area_percent_of_strongest": 95, "kinetic_energy_and_motion": "H 96%; stretches O–H symmetrically"}, {"frequency_cm-1": 3717, "symmetry": "E1", "area_percent_of_strongest": "<1", "kinetic_energy_and_motion": "H 93%; stretches O–H antisymmetrically"}, {"frequency_cm-1": 3723, "symmetry": "E2", "area_percent_of_strongest": 14, "kinetic_energy_and_motion": "H 93%; stretches O–H antisymmetrically"}], "optical_modes_by_where_symmetry_allows_them": {"Raman": "15E2", "Raman and infrared": "9A1 + 14E1", "neither Raman nor infrared": "5A2 + 10B1 + 5B2"}, "mean_electronic_permittivity": 2.27}, "ground_state": {"method": "r²SCAN+rVV10", "program": "dft", "energy_above_hull_meV_per_atom": 9, "magnetic_order": "none"}, "notes_on_the_results": {"notes": ["The line at 3692 cm⁻¹ is 95% as strong as the strongest, so a small error could make them change places.", "In the vibration at 943 cm⁻¹, with the largest move of an atom taken as 0.1 Å, the first-order changes of length include +0.08 to +0.10 Å for Cl–O (1.44 to 1.45 Å long).", "For the three strongest lines, the sites with at least 15% of the kinetic energy are: O3 (80%) and O1 (20%) in the A1 line at 943 cm⁻¹; H (96%) in the A1 line at 3692 cm⁻¹; H (96%) in the E2 line at 3654 cm⁻¹. An element's sites are numbered in the structure's order.", "Polar modes are given at their transverse frequencies, with only the Raman area that is scattered within about 15 cm⁻¹ of those. Their longitudinal and oblique waves scatter at other frequencies, up to 3753 cm⁻¹, and are left out of the lines, the total and the shares.", "The remaining notes are on the crystal's structure and ground state.", "Its volume ends 7% smaller than in the measured structure from which it began. The calculation leaves out thermal and zero-point expansion."]}, "run_times": {"this_property": ["r²SCAN+rVV10 finite-difference Γ-point phonons with their ground state (30 atoms, 45 k-points): 76 s on 16 vCPUs (AMD EPYC).", "r²SCAN DFPT permittivity and Born charges with their ground state (30 atoms, 45 k-points, further k-points of its own for the field's response): 9 s on 16 vCPUs (AMD EPYC).", "r²SCAN DFPT Raman tensors and χ⁽²⁾ with their ground state (30 atoms, 12 k-points, 36-point k-mesh for the density and further k-points of its own for the field's response): 42 s on 16 vCPUs (AMD EPYC).", "Together these used 34 vCPU-minutes."]}}